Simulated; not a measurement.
{"formula": "LuPSe4", "space_group": "P-1", "property": "band gap", "method": {"name": "HSE06, without phonons or spin–orbit coupling, but for the values that name the coupling", "program": "dft", "known_error": "In our tests on 150 semiconductors to which it gave 1 to 4 eV, HSE06 missed the measured gap by 0.3 eV on average, and was up to about 1 eV too narrow in ionic ones."}, "notes": ["HSE06's band edges were sought on its k-mesh, at points where the ground state's bands lie at or near their edges, and where its own levels pointed to a narrower gap. So a place that symmetry doesn't fix is usually taken from those bands, and is only rough.", "Coordinates of k are in the reciprocal axes of the conventional cell."], "structure": {"cell": {"a": 6.616, "b": 6.841, "c": 7.054, "alpha": 85.11, "beta": 88.11, "gamma": 82.18}, "sites": [["Lu", "2i", 0.2062, 0.2003, 0.0643], ["P", "2i", 0.3079, 0.7656, 0.8016], ["Se", "2i", 0.0806, 0.0333, 0.7375], ["Se", "2i", 0.1127, 0.5314, 0.7671], ["Se", "2i", 0.395, 0.7741, 0.1028], ["Se", "2i", 0.422, 0.2584, 0.3814]], "relaxed_in": "r²SCAN+rVV10", "starting_structure": "a calculated one from the Alexandria database"}, "values": {"band_gap_eV": 1.93, "gap_type": "indirect", "valence_top_at": "near k = (−0.35, 0.04, 0.13)", "conduction_bottom_at": "near k = (0.07, 0.01, 0.29)", "least_direct_gap_eV": 2.03, "least_direct_gap_at": "near k = (0.08, 0.01, 0.34)", "band_gap_with_spin_orbit_eV": 1.92}, "ground_state": {"method": "r²SCAN+rVV10", "program": "dft", "energy_above_hull_meV_per_atom": 0, "band_gap_eV": 1.39, "magnetic_order": "none"}, "notes_on_the_results": {"notes": ["The gap with spin–orbit coupling is HSE06's, less the 0.01 eV that the coupling takes from the gap in r²SCAN on this structure."]}, "run_times": {"this_property": ["HSE06 single point with band energies (12 atoms, 48 k-points, bands at 6 k-points): 40 s on 32 vCPUs (Intel Xeon).", "r²SCAN single point (12 atoms, 36 k-points): 15 s on 4 vCPUs (Intel Xeon).", "r²SCAN single point (12 atoms, 140 k-points): 15 s on 16 vCPUs (Intel Xeon).", "r²SCAN single point with band energies, 3 runs (12 atoms, 36 k-points): from 9 s (bands at 45 k-points) to 18 s (bands at 131 k-points) on 16 vCPUs (Intel Xeon), summing to 40 s.", "r²SCAN+SOC single point with band energies (12 atoms, 36 k-points, with a search for the band edges over many further k-points): 24 s on 16 vCPUs (Intel Xeon).", "Together these used 43 vCPU-minutes.", "Of these, the runs added for a study of the band edges with spin–orbit coupling (methods run: r²SCAN, r²SCAN+SOC) used 22 vCPU-minutes.", "A calculation may also rest on runs that weren't added for it."]}}